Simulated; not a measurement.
{"formula": "Y5Bi4S", "space_group": "I4/m", "property": "optical response and colour of a metal", "method": {"name": "r²SCAN+rVV10", "program": "dft", "known_error": "In our tests on 21 metals, its reflectance near 633 nm missed the measured one by 4 percentage points in the median, but by 19 to 28 in copper, TiN and AuAl₂, and in an earlier test by 38 in VN."}, "notes": ["The spectrum is that of independent particles, without local fields or spin–orbit coupling. The free electrons' damping isn't calculated, but taken as 0.1 eV. The transitions between bands are smeared by 0.1 eV, and their lifetimes, which would smooth peaks and dips, are left out.", "A reflectance is a flat surface's at normal incidence, and the colour is that of its mirror reflection in daylight. They and ε are means over polarisations. The film is free-standing and has that mean ε, and the sunlight is AM1.5G. The sphere is far smaller than the wavelength, and a value for a range is a mean over photon energy.", "The lowest plasmon is taken as the first energy at which ε₁ rises through zero with an ε₂ under 2, or under 5 if that zero is sharp. The strongest peak of energy loss can lie far higher. Over 8 eV ε₁ often grazes zero, so the plasmon can be many eV wide, and another zero could have counted. Its energy hasn't been tested against measurement."], "values": {"unscreened_plasma_energy_of_free_electrons_eV": 3.02, "polarisation_of_plasmon_and_onset": "none, as they are those of the mean ε", "lowest_plasmon_eV": 15.21, "interband_onset_eV": null, "reflectance_percent": {"450 nm": 38, "550 nm": 40, "633 nm": 39, "650 nm": 39}, "permittivity_at_633_nm": {"ε1": 11, "ε2": 11}, "interband_ε2": {"0.5 eV": 3.3, "0.75 eV": 2.2, "1 eV": 4.5, "1.25 eV": 7.7, "1.5 eV": 8.1, "2 eV": 11, "3 eV": 11, "5 eV": 9.2}, "colour_CIELAB": {"L*": 69, "a*": -2, "b*": 1, "C*": 2}, "sunlight_absorbed_by_an_opaque_piece_percent": 62, "daylight_through_a_10_nm_film_percent": 34, "width_of_hyperbolic_range_eV": 0.0, "absorption_of_a_small_sphere_in_water_um2_per_um3": {"400 to 700 nm": 12, "700 to 1350 nm": 4.7}, "mean_interband_ε2_from_800_to_2500_nm": 5.1}, "structure": {"cell": {"a": 9.703, "c": 6.187}, "sites": [["Y", "2a", 0, 0, 0], ["Y", "8h", 0.2165, 0.4017, 0], ["Bi", "8h", 0.0937, 0.6975, 0], ["S", "2b", 0, 0, 0.5]], "relaxed_in": "r²SCAN+rVV10", "starting_structure": "a calculated one from the Alexandria database"}, "ground_state": {"method": "r²SCAN+rVV10", "program": "dft", "energy_above_hull_meV_per_atom": 54, "magnetic_order": "none"}, "notes_on_the_results": {"notes": ["The free electrons' plasma energy is 3.02 eV (3.0 across c and 3.1 along c). The mean ε₁ first rises through zero at 0.78 eV, but with an ε₂ of 4.2 that is too damped to count as a plasmon. With such a loss a zero counts only if its width is under a fifth of its energy, and this one's width is 0.17 eV, which depends on the assumed damping. The lowest zero that is sharp, or has little loss, is the plasmon at 15.21 eV. By axis, the lowest plasmons are: none under 8 eV (a zero at 0.78 eV is too damped) across c and 0.78 eV along c.", "Up to 8 eV, the mean ε₂ of the transitions between bands has a local peak of 12 at 2.4 eV. It is already over 1 at 0.3 eV, the lowest energy that is looked at, so no onset is given. A clear window, in which it stays under 1 just above the plasmon, is looked for only where the plasmon lies under 5 eV.", "Between 0.5 and 5 eV, a small sphere of it in water absorbs with its most prominent peak at 0.72 eV, where its cross-section for each volume is 18 μm² per μm³ and ε is −3.3 + 3.4i. By 5 eV that cross-section has risen further, to 54. The sphere's plasmon needs ε₁ near −3.5 and a small ε₂.", "From 5.76 eV to 5.91 eV, ε₁ is negative for one polarisation and positive for another, and that is the widest of several such stretches. But to count as hyperbolic it has to be larger in size than ε₂ in both, and no such range is 0.05 eV wide. Within that stretch it comes nearest at 5.84 eV, where ε is −1.5 + 7.8i across c and 0.22 + 7.6i along c.", "The remaining notes are on the crystal's structure and ground state.", "The crystal's relaxation began in space group I4 with 10 atoms in the primitive cell, and ended within 0.03 Å of the higher symmetry of space group I4/m."]}, "run_times": {"this_property": ["r²SCAN+rVV10 single point with independent-particle optics (10 atoms, 256 k-points, 128-point k-mesh for the optics, 167 bands, k·p interpolation between the k-points): 29 s on 16 vCPUs (AMD EPYC)."]}}